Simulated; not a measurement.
{"property": "binding of a point defect to a dislocation", "host": "BN", "host_structure": "zinc-blende", "dislocation": "perfect screw dislocation", "burgers_vector": "1/2⟨110⟩, 2.55 Å long", "line": "⟨110⟩", "form": "another bonding, which relaxed from the start 'shuffle set, in the middle of a six-membered ring' (rings as seen along the line)", "defect": "Fe in place of B", "series": ["Substitutes for B, and its vacancy, at the perfect screw dislocation (glide set) in c-BN, by defect", "Fe in place of B at the dislocations of c-BN, by dislocation"], "definition": "The defect's energy in the perfect crystal less that at its best place found at the core, each over the same cell without it, so that a positive value means attraction. The defect is defined by the atoms added and removed, and may take any shape. The main value has the Fermi level at the middle of each method's own gap, and on each side the charge that HSE06 makes stable there, among those found. The cores' own bands keep their filling.", "cell": "A periodic cell of 576 atoms, 10.2 Å long along the line, has two straight dislocations of opposite sign. Each lies 13 Å from the nearest other, and the cell was strained to cancel its mean stress, except along the line. They were begun undissociated, and the cell is too small for widely split partials. One dislocation takes the defect.", "method": "Plane-wave PAW DFT in our DFT code, at 0 K, with no vibrations or spin–orbit coupling. Every run has a cutoff of 330 eV (the middle of its fade, and below the program's default for many elements) and Gaussian smearing of 0.01 eV. r²SCAN relaxed the structures, at its own lattice. The values in HSE06 and a dielectric-dependent r²SCAN hybrid (22.4% exact exchange, which is 1/ε∞ in r²SCAN) are single points on those. Each supercell's energy follows our DFT code's search for lower electronic states, magnetic ones included. The reference is a perfect supercell of 576 atoms with the same length along the line. Forces are under 0.02 eV/Å, at the k-point (¼, ¼, ¼). Charged cells have Kumagai and Oba's correction, with r²SCAN's static permittivity (a mean of 6.9), and the two cells are aligned by the potential at the atoms farthest from the cores. A charge counts only where our own test finds its carriers bound to the defect, and not spread through the cell or along a core. A carrier that only a hybrid's own relaxation would trap is missed.", "search": "At the core the learned potential PET-OMat made 53 relaxations, from unlike sites and from random leaps. At each charge of the main search another learned potential relaxed 29 starts. DFT relaxed 10 structures: the lowest of those and some sites picked for their strain or bonding, and at other charges its own lowest. The perfect crystal was searched likewise, with 4 in DFT.", "known_errors": "This kind of calculation missed its small check against measurements. In Si, r²SCAN binds neutral O 44% and neutral B 90% more strongly than measured, and neutral Au 53% more weakly, though measurements average over sites. A weaker check of sites, mostly against images of nitride alloys, passed with 9 of 10: in eight cases in GaN, AlN and diamond (four from one experiment) r²SCAN puts the solute on the observed side of the core, as its size alone would, and in GaN it picks the dislocation that gathers more Al, but not the one that gathers more Mg. Binding energies in other hosts, and the charge levels, are unchecked. In 15 repeats, a cell with 1.8 times the atoms changed r²SCAN's binding by 0.025 eV (3%) on average, and by up to 0.08 eV (20%) for a charged dopant in GaAs. In 5, a longer line changed it by 0.016 eV (1%) on average. In 29 random cases, two searches from different seeds, one twice as wide and neither with exchanges of atoms, gave main values within 0.05 eV in 25. For a vacancy and an interstitial in SiC they differed by 0.6 and 0.7 eV (19 and 66%). In 6 cases the energy at some charge differed by over 0.1 eV, so the other charges and the levels are less sure. On 67 bindings in 14 semiconductors, r²SCAN in VASP differed by 0.024 eV (2%) on average, and at most by 0.18 eV (43%), for Cu in InP. That leaves out five in which VASP ended in another spin state, and those in which it gave no value. In 58 tests of r²SCAN, PBEsol and RPBE on small cells, these settings gave forces within 0.5% of those at 600 eV with the default cores.", "charge": {"at_the_core": 0, "in_the_perfect_crystal": 0}, "binding_energy_eV": {"r²SCAN": 2.06, "HSE06": 1.73, "dielectric-dependent r²SCAN hybrid": 1.49}, "agreement": "All find attraction. They span 0.57 eV, or 32% of their mean size.", "by_charge": {"+1": {"r²SCAN at the core": "3 N + 1 B at 1.62–1.98 Å, 0.0 μB, but not stable while the clean core is neutral, so the core itself may hold these carriers", "r²SCAN in the perfect crystal": "4 N at 1.74 Å, 0.0 μB"}, "0": {"r²SCAN at the core": "4 N at 1.76–1.88 Å, 1.0 μB", "r²SCAN in the perfect crystal": "4 N at 1.81 Å, 5.0 μB", "binding_eV": {"r²SCAN": 2.06, "HSE06": 1.73}}, "−1": {"r²SCAN at the core": "4 N at 1.84–1.92 Å, 4.0 μB", "r²SCAN in the perfect crystal": "4 N at 1.83 Å, 4.0 μB", "binding_eV": {"r²SCAN": 1.77, "HSE06": 1.75}}, "−2": {"r²SCAN at the core": "not calculated", "r²SCAN in the perfect crystal": "4 N at 1.84 Å, 3.0 μB"}}, "charge_levels": {"about": "Transitions between the charges that count, in eV above the perfect crystal's valence edge, so with no shallow, hydrogen-like ones. HSE06 has only the charges that r²SCAN makes stable, or nearly so, in or near its gap, at the core or in the crystal. The core's are given only within the window in which the clean core stays neutral, as judged by the clean array's bands and by opening or forming a bond to trap two carriers, with like trials of one.", "r²SCAN": {"crystal's_gap": 5.0, "in_the_perfect_crystal": {"+1/0": 1.59, "0/−1": 2.85}, "window": [1.66, 3.68], "at_the_core": {"0/−1": 3.13}, "binding_eV_with_the_Fermi_level_at_the_window's_ends": [2.06, 1.77]}, "HSE06": {"crystal's_gap": 5.79, "in_the_perfect_crystal": {"+1/0": 1.44, "0/−1": 3.23}, "window": [1.71, 4.51], "at_the_core": {"0/−1": 3.21}, "binding_eV_with_the_Fermi_level_at_the_window's_ends": [1.73, 1.75]}}, "by_place": {"about": "r²SCAN's binding at each unlike place that it relaxed, with the charge 0 there and in the perfect crystal.", "columns": ["x from the core's middle (Å)", "y", "the clean site's volume (% over the crystal's)", "nearest atoms", "binding (eV)"], "rows": [[0.9, 2.2, 4.6, "4 N at 1.76–1.88 Å, with 1 μB, for 5 in the crystal", 2.06], [1.8, 0.2, 1.1, "4 N at 1.74–1.87 Å, with 3 μB, for 5 in the crystal", 1.66], [-0.6, 0.0, 11.2, "5 N + 1 B at 1.66–2.06 Å, with 1 μB, for 5 in the crystal", 1.6], [-2.6, 0.3, -1.1, "4 N at 1.82–1.86 Å", 1.0], [6.4, -6.0, 0.3, "4 N at 1.81 Å", 0.11, "between the dislocations"]]}, "structures_in_r²SCAN": {"about": "Of the main states. Atoms are given in Å from the guest, with z along the line, and at the core y normal to {111}. The crystal's nearest neighbours are 1.56 Å apart. A Löwdin charge depends on its basis, and suits only a comparison of the two places.", "clean_core": {"period_ang": 2.55, "in_5.11_ang_of_line": {"rings_of_3_4_5_or_7_atoms": {}, "atoms_without_their_four_usual_neighbours": {"B bonded to 3 N": 2, "N bonded to 3 B": 2}}, "shortest_and_longest_bonds_ang": {"B–N": [1.35, 1.72]}, "least_and_greatest_bond_angle_deg": [99, 122]}, "at_the_core": {"ang_from_the_core's_middle": 2.3, "clean_site's_Voronoi_volume_percent_over_the_crystal's": 4.6, "clean_site's_neighbours": {"N": 4}, "electron's_potential_energy_at_the_clean_site_over_the_far_atoms'_eV": -0.28, "nearest_atoms": "4 N at 1.76–1.88 Å", "ang_off_its_site": 0.35, "host_atoms_that_moved_over_0.3_bonds": 0, "Lowdin_charge_e": 1.14, "moment_added_to_the_cell_muB": 1.0, "guest's_Hirshfeld_moment_muB": 0.9, "atoms": ["Fe 0.00 0.00 0.00", "N 0.93 -0.39 1.44", "N -1.64 -0.31 0.72", "N 1.09 -0.46 -1.41", "N 0.09 1.85 0.31", "B -2.24 0.28 -0.55", "N -1.37 -0.28 -1.91", "B 0.22 0.17 -2.38", "B 0.98 -1.95 1.04", "B -1.56 -1.77 0.90", "B -0.66 2.32 -0.87", "N -0.41 -2.49 0.78", "B 2.37 0.18 1.32", "B 1.04 -1.99 -1.59", "B 2.45 0.15 -1.29", "B 1.59 2.27 0.19"]}, "in_the_perfect_crystal": {"nearest_atoms": "4 N at 1.81 Å", "ang_off_its_site": 0.01, "host_atoms_that_moved_over_0.3_bonds": 0, "Lowdin_charge_e": 1.53, "moment_added_to_the_cell_muB": 5.0, "guest's_Hirshfeld_moment_muB": 3.67, "relaxation_volume_from_the_cell's_pressure_ang3": 10.2, "atoms": ["Fe 0.00 0.00 0.00", "N 0.86 -0.61 1.47", "N 0.86 -0.61 -1.47", "N -1.70 -0.61 0.00", "N 0.00 1.81 0.00", "B 0.02 -0.02 2.60", "B 0.02 -0.02 -2.60", "B -2.26 -0.01 1.29", "B -2.26 -0.01 -1.29", "B -0.74 2.14 1.29", "B -0.74 2.14 -1.29", "B 1.50 2.14 0.00", "B -1.52 -2.12 0.00", "B 2.26 -0.02 -1.31", "B 2.26 -0.02 1.31", "B 0.77 -2.12 -1.31", "B 0.77 -2.12 1.31"]}}, "run_times": ["r²SCAN relaxation of the host alone in the dipole's cell, with a search for lower electronic states, in our DFT code (576 atoms): 15 s on one H100.", "a search of a defect's sites and shapes, with the learned potential PET-OMat, 2 runs (576 atoms): 375 to 493 s each on 16 vCPUs (AMD EPYC 9755).", "r²SCAN relaxation of the defect in the dipole's cell, with a search for lower electronic states, in our DFT code, 10 runs (576 atoms): 30 to 80 s each on one H100.", "relaxations with a learned potential, and not DFT, 7 runs (576 atoms): 4 to 14 s each on one shared H100.", "r²SCAN relaxation of the host after the guest has left, in the dipole's cell, with a search for lower electronic states, in our DFT code, 3 runs (576 atoms): 16 to 23 s each on one H100.", "HSE06 single point of the defect in the dipole's cell, with a search for lower electronic states, in our DFT code, 3 runs (576 atoms): 54 to 119 s each on one H100.", "HSE06 single point of the host alone in the dipole's cell, with a search for lower electronic states, in our DFT code (576 atoms): 22 s on one H100.", "r²SCAN relaxation of carriers that the clean core traps, in the dipole's cell, with a search for lower electronic states, in our DFT code, 8 runs (576 atoms): 23 to 86 s each on one H100.", "HSE06 single point of carriers that the clean core traps, in the dipole's cell, with a search for lower electronic states, in our DFT code (576 atoms): 24 s on one H100.", "dielectric-dependent r²SCAN hybrid single point of the defect in the dipole's cell, with a search for lower electronic states, in our DFT code (576 atoms): 151 s on one H100.", "dielectric-dependent r²SCAN hybrid single point of the host alone in the dipole's cell, with a search for lower electronic states, in our DFT code (576 atoms): 36 s on one H100.", "r²SCAN relaxation of the host alone in the perfect supercell, with a search for lower electronic states, in our DFT code (576 atoms): 13 s on one H100.", "r²SCAN relaxation of the defect in the perfect supercell, with a search for lower electronic states, in our DFT code, 4 runs (576 atoms): 31 to 65 s each on one H100.", "HSE06 single point of the defect in the perfect supercell, with a search for lower electronic states, in our DFT code, 4 runs (576 atoms): 55 to 121 s each on one H100.", "HSE06 single point of the host alone in the perfect supercell, with a search for lower electronic states, in our DFT code (576 atoms): 31 s on one H100.", "dielectric-dependent r²SCAN hybrid single point of the defect in the perfect supercell, with a search for lower electronic states, in our DFT code (576 atoms): 79 s on one H100.", "dielectric-dependent r²SCAN hybrid single point of the host alone in the perfect supercell, with a search for lower electronic states, in our DFT code (576 atoms): 41 s on one H100."]}